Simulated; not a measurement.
{"formula": "RbCdCl3", "space_group": "Pnma", "property": "effective masses", "method": {"name": "r²SCAN+rVV10 without spin–orbit coupling or phonons, as the bare bands' conductivity masses, averaged over each edge's carriers at 300 K", "program": "The DFT code and BoltzTraP2 26.3.1", "known_error": "We have no test on bands as narrow as its holes', whose masses depend strongly on the functional, and whose real carriers often hop as small polarons, while in our tests the electrons' masses of 12 semiconductors were 8% off HSE06's."}, "notes": ["A carrier's mass is the harmonic mean over directions.", "The distance to the next band is the least at one k-point, among the states within 0.1 eV of the edge.", "Spin–orbit coupling splits a degenerate valence top, and can make the holes' density-of-states mass lighter.", "Coordinates of k are in the reciprocal axes of the conventional cell.", "The remaining notes are on the crystal's structure and ground state.", "The gap of a halide in r²SCAN+rVV10 is typically 25 to 35% too narrow, by our tests."], "caution": "The crystal's structure or ground state is in some doubt; see the notes after the results.", "structure": {"cell": {"a": 8.882, "b": 4.017, "c": 14.893}, "sites": [["Rb", "4c", 0.0745, 0.25, 0.1736], ["Cd", "4c", 0.334, 0.25, 0.9434], ["Cl", "4c", 0.2125, 0.25, 0.7909], ["Cl", "4c", 0.331, 0.25, 0.5043], ["Cl", "4c", 0.4737, 0.25, 0.1012]], "relaxed_in": "r²SCAN+rVV10", "starting_structure": "a measured one from the Crystallography Open Database"}, "values": {"electron_mass_mₑ": 0.45, "electron_masses_by_direction_mₑ": {"along b": 0.39, "along c": 0.47, "along a": 0.5}, "electron_density_of_states_mass_mₑ": 0.44, "effective_density_of_conduction_states_at_300_K_per_cm3": 7.4e+18, "conduction_bottom_at": "Γ", "distance_to_the_next_conduction_band_eV": 0.48, "hole_mass_mₑ": 4.2, "hole_masses_by_direction_mₑ": {"along a": 3.0, "along b": 3.6, "along c": 9.2}, "hole_density_of_states_mass_mₑ": 11, "effective_density_of_valence_states_at_300_K_per_cm3": 8.8e+20, "valence_top_at": "near k = (0, 0.2, 0.44)", "distance_to_the_next_valence_band_eV": 0.0}, "ground_state": {"method": "r²SCAN+rVV10", "program": "dft", "energy_above_hull_meV_per_atom": 0, "magnetic_order": "none"}, "notes_on_the_results": {"notes": ["Two bands meet at the valence top.", "The remaining notes are on the crystal's structure and ground state.", "Learned potentials relaxed some other structures of this formula and put them higher, and DFT didn't calculate them, so one may still be lower."]}, "run_times": {"this_property": ["r²SCAN+rVV10 single point with band energies, 6 runs (20 atoms, 20 k-points): from 13 s (bands at 30 k-points) to 39 s (bands at 320 k-points) on 16 vCPUs (AMD EPYC), summing to 2.6 min.", "r²SCAN+rVV10 single point with band energies (20 atoms, 20 k-points, bands at 1 k-point): 14 s on 4 vCPUs (AMD EPYC).", "BoltzTraP2, band interpolation and Boltzmann transport (20 atoms, 18 bands, 489 irreducible k-points): 33 s on 4 vCPUs (AMD EPYC).", "Together these used 45 vCPU-minutes."]}}